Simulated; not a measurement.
{"formula": "Y2CuAl2", "space_group": "C2/m", "property": "relaxed structure and formation energy", "method": {"name": "r²SCAN", "program": "dft", "known_error": "On alloys and other crystals with few anions or none in our tests, it missed measured formation enthalpies by 0.05 eV per atom and volumes by 1.5% on average. Its competing phases and elements may have used any of our builds. Put on one zero, their energies agreed within 0.13 meV per atom in nine of ten, but about one magnetic run in fifty ended in another state."}, "notes": ["A learned potential took the relaxation's first steps, and DFT finished it. No distortion of lower symmetry was looked for, except any that an order of spins or orbitals brings, so the crystal may be unstable against one.", "The hull is built from a list of measured and predicted phases of these elements, in the same method. Most of those were relaxed by a learned potential and then loosely by DFT, which in a few left the potential's cell as it was.", "In our tests the cohesive energies of 22 transition metals missed by 0.4 eV per atom on average, and a compound carries its elements' errors in proportion.", "The states at the Fermi level are averaged over about 0.1 eV.", "A label such as Y1 counts that element's sites, in the structure's order.", "The formation energy is relative to hcp Y (ferromagnetic in r²SCAN, unlike the real metal; the moments lower that metal by about 40 meV per Y atom), fcc Cu and fcc Al.", "Our list of phases has no other structure of this formula, so none was compared."], "values": {"formation_energy_eV_per_atom": -0.449, "energy_above_hull_meV_per_atom": 32, "cohesive_energy_eV_per_atom": 4.31, "band_gap_eV": 0.0, "states_at_fermi_level_per_eV_per_atom": 0.55, "unenhanced_sommerfeld_coefficient_mJ_per_K2_per_mol_of_atoms": 1.28, "density_g_per_cm3": 4.52, "volume_Å3_per_atom": 21.7, "magnetic_order": "none", "dimensions_of_bonding": 3, "is_polar": false, "nearest_neighbours_Å": {"Cu–Al": 2.5, "Y–Al": 3.07, "Y–Cu": 3.07}, "neighbours": {"Y1": "4 Cu (1 at 3.07, 2 at 3.13 and 1 at 3.22 Å), 7 Al at 3.07 to 3.31 Å and 4 Y (2 at 3.67 and 2 at 3.78 Å)", "Y2": "6 Al (2 at 3.09, 2 at 3.12 and 2 at 3.15 Å), 2 Cu at 3.24 Å and 6 Y at 3.54 to 3.81 Å", "Cu": "4 Al (2 at 2.50, 1 at 2.53 and 1 at 2.69 Å) and 6 Y at 3.07 to 3.24 Å", "Al1": "3 Cu (2 at 2.50 and 1 at 2.69 Å), 1 Al at 2.84 Å and 6 Y at 3.08 to 3.31 Å", "Al2": "1 Cu at 2.53 Å, 1 Al at 2.66 Å (Cu–Al–Al 115°) and 7 Y at 3.07 to 3.15 Å"}, "shortest_distances_of_other_pairs_Å": {"Cu–Cu": 3.73}, "lowest_mixture_of_other_formulas": [{"formula": "YCuAl", "space_group": "P-62m", "share_of_atoms": 0.6, "formation_energy_eV_per_atom": -0.483, "structure_is_from": "the Materials Project"}, {"formula": "YAl", "space_group": "Pbcm", "share_of_atoms": 0.4, "formation_energy_eV_per_atom": -0.479, "structure_is_by_analogy": true}], "energy_above_that_mixture_meV_per_atom": 32}, "structure": {"cell": {"a": 10.565, "b": 4.399, "c": 10.593, "beta": 118.19}, "sites": [["Y", "4i", 0.008, 0, 0.3309], ["Y", "4i", 0.1886, 0, 0.1079], ["Cu", "4i", 0.2734, 0, 0.6515], ["Al", "4i", 0.3484, 0, 0.442], ["Al", "4i", 0.4892, 0, 0.1203]], "relaxed_in": "r²SCAN", "before_relaxation": {"source": "a calculated one from the Alexandria database", "space_group": "C2/m", "cell": {"a": 10.573, "b": 4.423, "c": 10.61, "beta": 118.16}, "sites": [["Y", "4i", 0.0081, 0, 0.3302], ["Y", "4i", 0.188, 0, 0.107], ["Cu", "4i", 0.2736, 0, 0.6511], ["Al", "4i", 0.3505, 0, 0.4414], ["Al", "4i", 0.4877, 0, 0.1199]]}}, "notes_on_the_results": {"notes": ["The relaxed crystal is itself among the listed phases, one from Alexandria.", "No lower state came from starting with parallel or opposed spins. The relaxation ended with a net 0.15 μB in its cell of 10 atoms, which counts as only a trace, so the final run had no spin."]}, "run_times": {"relaxation_and_ground_state": ["The learned potential PET-MAD, first guess at the structure, which DFT may not use (10 atoms): 14 s on 4 vCPUs (AMD EPYC).", "r²SCAN single point, 4 runs (10 atoms): from 8 s (162 k-points, light settings) to 18 s (60 k-points, spin-polarised) on 4 vCPUs (AMD EPYC), summing to 45 s.", "r²SCAN single point, 9 runs: from 8 s (10 atoms, 192 k-points, spin-polarised, light settings) to 34 s (20 atoms, 96 k-points, spin-polarised, light settings) on 16 vCPUs (AMD EPYC), summing to 2.9 min.", "r²SCAN relaxation, 2 runs (10 atoms, 200 k-points, spin-polarised, 6 steps): 35 to 38 s each on 16 vCPUs (AMD EPYC).", "r²SCAN single point with band energies (10 atoms, 240 k-points, bands at 278 k-points): 15 s on 16 vCPUs (AMD EPYC).", "Together these used 74 vCPU-minutes."]}}